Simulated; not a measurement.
{"formula": "Na5Nd4Si4O16F", "space_group": "I-4", "property": "point defect", "of": {"defect": "Cl on O's site", "site": ["O", "8g", 0.106, 0.3835, 0.0293]}, "method": {"name": "HSE06 supercell at one k-point, with the atoms held where r²SCAN left them after a search in PBEsol, and corrected for its size", "program": "VASP 6.6.1, with our DFT code for the band gap and the permittivities, and pydefect 0.10.1 for the correction"}, "notes": ["Only the nearest neighbours are listed, so longer bonds may be left out.", "The remaining notes are on the crystal's structure and ground state.", "Nd is calculated as trivalent, with its 4f electrons held in the core, so their moment and levels are left out. Its PAW file is pslibrary's, regenerated with an added f projector that was set by agreement with VASP.", "The gap in r²SCAN is usually too narrow, but the 4f levels that are left out, above all Pr's and Tb's, can really lie inside a wide gap, and make the real one narrower still."], "caution": "Some of these results are doubtful; see the notes after them.", "values": {"host_band_gap_eV": 6.32, "stable_charges": [1, -1], "transition_levels": [{"charges": "+1/-1", "above_valence_band_eV": 5.18, "below_conduction_band_eV": 1.15}]}, "structure": {"cell": {"a": 11.922, "c": 5.483}, "sites": [["Na", "2a", 0, 0, 0], ["Na", "8g", 0.0887, 0.3944, 0.4849], ["Nd", "8g", 0.1171, 0.8159, 0.4788], ["Si", "8g", 0.1016, 0.2476, 0.9905], ["O", "8g", 0.0362, 0.2155, 0.7396], ["O", "8g", 0.0464, 0.184, 0.2231], ["O", "8g", 0.106, 0.3835, 0.0293], ["O", "8g", 0.2021, 0.7697, 0.0532], ["F", "2b", 0, 0, 0.5]], "relaxed_in": "r²SCAN", "starting_structure": "a calculated one from the Materials Project"}, "ground_state": {"method": "r²SCAN", "program": "our DFT code", "energy_above_hull_meV_per_atom": 0, "magnetic_order_without_4f_moments": "none"}, "notes_on_the_results": {"notes": ["Charges from +1 to −1 were calculated, in a supercell of 90 atoms whose images lie 11.8 Å apart. There, at one mean-value k-point, away from Γ, VASP relaxed twelve defect structures with PBEsol, and then, with r²SCAN, the best at each charge that the defect held. A relaxation stops, often at its first step in the second functional, once it is predicted to gain under 4 meV more in the first or 8 meV in the second, and that gain is counted. One that runs out of steps may have up to 50 meV left. The size correction (after Kumagai and Oba) uses a static permittivity of 10.3 to 16.3 by axis. Of three sites it is on the one that is lowest at a charge of +1, by 0.34 and 0.86 eV in PBEsol. Its other charges were started only there, and on another site its levels may differ. Of the four sites that O has, only three were calculated.", "VASP then ran HSE06 on three of the defect's structures and on the perfect cell, with the atoms held. Those are the states that were stable in r²SCAN or might become so, and the hybrid hasn't tested any other charge. The valence-band top is the perfect cell's highest level, moved by r²SCAN's step from its k-point to the true top, and the gap of 6.3 eV is HSE06's by our DFT code. The 4f electrons of Nd are held in the core, so any band edge, level or trapping that they would bring is left out.", "As the Fermi level rises through the gap, the defect's charge goes from +1 to −1. (+1/−1) lies 5.18 eV above the valence-band top and 1.15 eV below the conduction-band bottom. It takes more than one electron at once (negative U), and there the charge 0 lies 0.24 eV higher.", "Counting from the valence-band top, the study from r²SCAN's energies, in the same gap, has (+1/−1) at 5.09 eV.", "At a charge of +1, it has 1 Si at 2.19 Å, 4 Na at 2.59 to 3.13 Å and 1 Nd at 2.91 Å, where O had 1 Si at 1.63 Å, 4 Na at 2.45 to 3.00 Å and 1 Nd at 2.50 Å, and lies 0.4 Å off the site. At a charge of −1, it has 4 Na at 2.40 to 2.83 Å and 1 Nd at 2.75 Å, where O had 1 Si at 1.63 Å, 4 Na at 2.45 to 3.00 Å and 1 Nd at 2.50 Å (of which 1 Si is now 3.20 Å away), and lies 0.7 Å off the site, and one Si atom has moved 0.9 Å away from the defect's site.", "HSE06 often makes so wide a gap too narrow, by a few tenths of an eV or, in the widest, by over 2 eV, so levels may lie further from one edge or both than is given, and one just inside the true gap may be missed."], "on_the_method": {"known_error": "Twenty donors' levels were 0.13 eV from measured ones on average, but the eight deeper than 0.1 eV were 0.3 off and the worst 1.2."}}, "run_times": {"this_property": ["Our DFT code, r²SCAN single point (30 atoms, 24 k-points): 17 s on 4 vCPUs (AMD EPYC).", "Our DFT code, HSE06 single point with band energies (30 atoms, 24 k-points, bands at 1 k-point): 2.0 min on 16 vCPUs (AMD EPYC).", "Our DFT code, r²SCAN single point with band energies (30 atoms, 81 k-points, bands at 4 k-points): 13 s on 16 vCPUs (AMD EPYC).", "Our DFT code, r²SCAN DFPT Γ-point phonons, permittivity and Born charges with their ground state (30 atoms, 24 k-points): 16 min on 16 vCPUs (AMD EPYC).", "pydefect, finite-size charge corrections, 13 runs: 2 to 3 s each on 4 vCPUs (AMD EPYC), summing to 28 s.", "Its runs, timed or not, include those on the perfect crystal, and the semilocal search for the defect's structures."]}}